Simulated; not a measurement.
{"formula": "ScSnO2F", "space_group": "P4mm", "property": "refractive index and optical absorption", "method": {"name": "r²SCAN by independent particles, moved to HSE06's gap, without excitons, local fields, phonons or spin–orbit coupling", "program": "dft", "known_error": "In our tests on 54 crystals with direct gaps over 1.2 eV, it missed the refractive index measured below the gap by 3% on average, while Abbe numbers were about a quarter too high, and absorption near the edge was often only half the measured."}, "notes": ["The onsets share the error of HSE06's gap. In our tests on 31 oxides and halides of Zn, Cd, Ga, In, Ge, Sn or Sb, HSE06's gap was nearly always narrower than the measured one, by 0.55 eV on average.", "The remaining notes are on the crystal's structure and ground state.", "The gap in r²SCAN is typically 20 to 30% too narrow, by our tests."], "structure": {"cell": {"a": 3.947, "c": 4.719}, "sites": [["Sc", "1a", 0, 0, 0], ["Sn", "1b", 0.5, 0.5, 0.3815], ["O", "2c", 0.5, 0, 0.1313], ["F", "1a", 0, 0, 0.5843]], "relaxed_in": "r²SCAN", "starting_structure": "a calculated one from the Open Quantum Materials Database"}, "values": {"refractive_index_at_long_wavelengths": 2.09, "electronic_permittivity": 4.35, "refractive_index_at_589_nm": 2.16, "refractive_index_at_589_nm_by_polarisation": {"across c": 2.19, "along c": 2.12}, "birefringence_at_long_wavelengths": 0.083, "birefringence_at_589_nm": 0.071, "abbe_number": 19, "onset_of_direct_absorption_at_1_per_μm_eV": 3.61, "onset_above_band_gap_eV": 0.61, "onset_of_direct_absorption_at_10_per_μm_eV": 4.33, "direct_absorption_at_589_nm_per_μm": 0, "efficiency_of_an_ideal_solar_cell_0.5_μm_thick_by_direct_absorption_percent": 0.7}, "ground_state": {"method": "r²SCAN", "program": "dft", "energy_above_hull_meV_per_atom": 128, "magnetic_order": "none"}, "notes_on_the_results": {"notes": ["Every transition is moved up by 0.58 eV, which makes the least direct gap 3.61 eV, as in HSE06. The band gap in HSE06 is 3.00 eV, and without phonons nothing is absorbed between the two.", "The transition across r²SCAN's least direct gap, at Z, is allowed: its Kane energy 2|p|²/m is 2.74 eV, as a mean over polarisations (0.00 across c and 8.2 along c).", "Some polarisation reaches 1 per μm at 3.61 eV, and at 3.98 eV all of them do, a spread of 0.37 eV. By axis, it is first reached at 3.98 eV across c and 3.61 eV along c.", "Up to 11 eV, the mean ε₂, smoothed by 0.1 eV, has peaks of 5.5 at 5.1 eV and 7.4 at 7.8 eV.", "Sunlight (AM1.5G) offers 1.9 mA/cm² above the band gap of 3.00 eV, of which a film 500 nm thick on a mirror, with no reflection at its front, absorbs 0.3 by direct transitions. With only the radiative loss of a perfect absorber with that gap, a film's efficiency would be 0.7%. With so indirect a gap a real film also absorbs with a phonon's help, as silicon does, and could be far more efficient."]}, "run_times": {"this_property": ["HSE06 single point (5 atoms, 128 k-points): 6 s on 16 vCPUs (AMD EPYC).", "r²SCAN single point with independent-particle optics (5 atoms, 200 k-points, 100-point k-mesh for the optics, 44 bands, k·p interpolation between the k-points): 18 s on 4 vCPUs (AMD EPYC).", "r²SCAN single point with independent-particle optics (5 atoms, 200 k-points, 1 k-point for the optics, 14 empty bands): 7 s on 4 vCPUs (AMD EPYC).", "Together these used 3.3 vCPU-minutes."]}}